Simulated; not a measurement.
{"formula": "Sc2WMn3", "space_group": "C2/m", "property": "magnetic ground state among collinear orders", "method": {"name": "r²SCAN", "program": "dft", "known_error": "On metals of V to Ni other than oxides and halides in our tests, it told rightly whether a magnet has a net moment or is an antiferromagnet in 82 of 96, made strong magnets' net moments 14% too large on average, and gave moments to 13 of 22 that have no magnetic order. Its competing phases and elements may have used any of our builds. Put on one zero, their energies agreed within 0.13 meV per atom in nine of ten, but about one magnetic run in fifty ended in another state."}, "notes": ["The moments are spins alone, and a site's is that within a sphere whose radius is about 0.4 of its atom's shortest bond.", "A label such as Mn1 counts that element's sites, in the structure's order.", "The values with spin–orbit coupling rest on a further run, with no atom moved and the spins started along c. All the others leave it out.", "Plain r²SCAN's moments in the antiferromagnetic metals that we tested were about right where the measured ones are large, but 1 to 2 μB too high where those are about 2 μB or less. Plain r²SCAN also gives moments, small or large, to many metals that have no magnetic order.", "r²SCAN's large moments on Mn made several metals' volumes over 5% too large in our tests."], "caution": "Some of these results are doubtful; see the notes after them.", "structure": {"cell": {"a": 9.075, "b": 5.211, "c": 5.137, "beta": 124.13}, "sites": [["Sc", "4i", 0.3746, 0, 0.6264], ["W", "2a", 0, 0, 0], ["Mn", "2c", 0, 0, 0.5], ["Mn", "4e", 0.25, 0.25, 0]], "relaxed_in": "r²SCAN", "starting_structure": "a calculated one from the Alexandria database"}, "values": {"magnetic_order": "antiferromagnetic", "kind_of_order_is_decided_in_this_method": true, "net_moment_μB_per_formula_unit": 0.0, "site_moments_μB": {"Sc": [0.07, -0.07], "W": [0.44, -0.44], "Mn1": [3.0, -3.0], "Mn2": [3.17, -3.17]}, "with_spin_orbit": {"sizes_of_spin_moments_μB": {"W": 0.44, "Mn": {"from": 3.0, "to": 3.17}}}, "without_it_on_the_same_k_points": {"sizes_of_spin_moments_μB": {"W": 0.44, "Mn": {"from": 3.0, "to": 3.17}}}, "list_of_orders": [{"order": "the ground state's order (spins opposed in all of the Mn2–Mn2 pairs at 2.61 Å, half of the Mn1–Mn2 pairs at 2.63 Å, none of the Mn2–Mn2 pairs at 4.54 Å and none at 4.56 Å)", "energy_meV_per_magnetic_atom": -144}, {"order": "spins opposed in all of the Mn2–Mn2 pairs at 2.61 Å, half of the Mn1–Mn2 pairs at 2.63 Å, none of the Mn2–Mn2 pairs at 4.54 Å and all at 4.56 Å", "energy_meV_per_magnetic_atom": -141}, {"order": "spins opposed in none of the Mn2–Mn2 pairs at 2.61 Å, all of the Mn1–Mn2 pairs at 2.63 Å, all of the Mn2–Mn2 pairs at 4.54 Å and none at 4.56 Å", "energy_meV_per_magnetic_atom": -137}, {"order": "parallel spins on Mn1 and Mn2 with Sc and W opposed", "energy_meV_per_magnetic_atom": 0}]}, "ground_state": {"method": "r²SCAN", "program": "dft", "energy_above_hull_meV_per_atom": 110}, "notes_on_the_results": {"notes": ["By their coarse meshes of k-points, the list's energies can be several meV off.", "Spins are opposed in all of the Mn2–Mn2 pairs at 2.61 Å and in half of the Mn1–Mn2 pairs at 2.63 Å. The spins form (010) layers 1.3 Å apart, two up and two down.", "This is the lowest state found from 18 collinear starts. The list's distances and energies, per Mn, are from rougher runs with fewer k-points, on one structure close to the final one. With the two compared states relaxed and with the full k-points, this state lies 108 meV per Mn below the state whose large Mn spins are parallel. The list leaves out further states, from −118 up.", "By our own fit to the orders' energies, the couplings compete. So a non-collinear order, which this search leaves out, is likely to be lower.", "In its magnetic order, a distortion shifts atoms by up to 0.06 Å, which is averaged out in the structure that is given."]}}